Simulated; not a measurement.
{"formula": "CuMgGeO4", "space_group": "Imma", "property": "band gap", "method": {"name": "HSE06, without phonons or spin–orbit coupling", "program": "dft", "known_error": "In our tests on nine magnetic oxides of copper, HSE06's gap was always wider than the measured one, by 1.4 eV on average."}, "notes": ["The least direct gap is taken within one spin.", "Excitations within a partly filled d shell can absorb light far below this gap.", "Coordinates of k are in the reciprocal axes of the conventional cell.", "The remaining notes are on the crystal's structure and ground state.", "r²SCAN can choose the wrong magnetic order, or give one to a crystal that really has none."], "caution": "The crystal's structure or ground state is in some doubt; see the notes after the results.", "values": {"band_gap_eV": 3.73, "gap_type": "indirect", "valence_top_at": "Γ", "conduction_bottom_at": "zone-boundary point k = (0.5, 0.5, 0.5)", "least_direct_gap_eV": 3.82, "least_direct_gap_at": "Γ", "sizes_of_the_largest_moments_within_atomic_spheres_μB": {"Cu": 0.75, "O": 0.12}}, "structure": {"cell": {"a": 5.704, "b": 5.713, "c": 8.942}, "sites": [["Cu", "4c", 0.25, 0.25, 0.25], ["Mg", "4e", 0, 0.25, 0.6463], ["Ge", "4a", 0, 0, 0], ["O", "8h", 0, 0.0186, 0.2127], ["O", "8i", 0.2236, 0.25, 0.9894]], "relaxed_in": "r²SCAN", "starting_structure": "a calculated one from the Alexandria database"}, "ground_state": {"method": "r²SCAN", "program": "dft", "energy_above_hull_meV_per_atom": 66, "band_gap_eV": 1.12, "magnetic_order": "ferromagnetic", "kind_of_order_is_decided_in_this_method": false}, "notes_on_the_results": {"notes": ["Both edges belong to the minority spin.", "The remaining notes are on the crystal's structure and ground state.", "The magnetic order is undecided, since the lowest states are too close to rank with confidence.", "The gap depends on the order: in r²SCAN and on the same k-points, another state, with opposed spins and no net moment, has a gap that is 0.19 eV wider."]}, "run_times": {"this_property": ["HSE06 single point with band energies (14 atoms, 48 k-points, bands at 4 k-points, spin-polarised): 34 s on 16 vCPUs (AMD EPYC)."]}}